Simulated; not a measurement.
{"formula": "KNa2PuO5", "space_group": "Immm", "property": "effective masses", "method": {"name": "r²SCAN without spin–orbit coupling or phonons, as the bare bands' conductivity masses, averaged over each edge's carriers at 300 K", "program": "The DFT code and BoltzTraP2 26.3.1"}, "notes": ["A carrier's mass is the harmonic mean over directions.", "The distance to the next band is the least at one k-point, among the states within 0.1 eV of the edge.", "The moments are held in their order, which a real crystal may have lost at 300 K. Another order, even of nearly the same energy, can halve or double a heavy mass.", "Values are capped at 50 mₑ. A heavier mass is only rough, and the interpolation's noise can make it far too light.", "In reality an actinide's 5f bands are much changed by spin–orbit coupling and by correlation, which are left out, so the figures for any edge that is made of them are only a rough guide.", "The remaining notes are on the crystal's structure and ground state.", "A partly filled 5f shell has several states in r²SCAN, and a calculation can end in one that is up to 0.1 eV per atom above the lowest, with another gap and another ranking of the magnetic orders.", "r²SCAN puts the filled 5f levels of plutonium too high and the empty ones too low, so the real gap may be much wider than r²SCAN's, as it was by 1.5 to 2 eV in our tests of three dioxides.", "With spin–orbit coupling a gap in r²SCAN is usually too narrow, so it needn't be nearer the real one than the gap without.", "r²SCAN can choose the wrong magnetic order, or give one to a crystal that really has none."], "caution": "Some of these results are doubtful; see the notes after them.", "values": {"electron_mass_mₑ": 4.8, "electron_masses_by_direction_mₑ": {"along a": 2.1, "along b": 6.6, "along c": "over 50"}, "electron_density_of_states_mass_mₑ": 9.8, "effective_density_of_conduction_states_at_300_K_per_cm3": 7.7e+20, "distance_to_the_next_conduction_band_of_its_spin_eV": 0.01, "hole_mass_mₑ": 5.2, "hole_masses_by_direction_mₑ": {"along b": 3.1, "along a": 7.4, "along c": 8.4}, "hole_density_of_states_mass_mₑ": 7.5, "effective_density_of_valence_states_at_300_K_per_cm3": 5.1e+20, "distance_to_the_next_valence_band_of_its_spin_eV": 0.0}, "structure": {"cell": {"a": 4.301, "b": 5.913, "c": 10.816}, "sites": [["K", "2a", 0, 0, 0], ["Na", "4j", 0.5, 0, 0.2775], ["Pu", "2c", 0.5, 0.5, 0], ["O", "2d", 0.5, 0, 0.5], ["O", "8l", 0, 0.2262, 0.3728]], "relaxed_in": "r²SCAN", "starting_structure": "a calculated one from the Alexandria database"}, "ground_state": {"method": "r²SCAN", "program": "dft", "energy_above_hull_meV_per_atom": 23, "magnetic_order": "antiferromagnetic"}, "notes_on_the_results": {"notes": ["Electrons: 2.11 mₑ along a, 6.56 along b and 450 along c, with a harmonic mean of 4.77. Their density-of-states mass, with all bands and valleys, is 9.82 mₑ. At the edge's own wavevector, the next band of its spin lies 0.06 eV higher. Among the states within 0.1 eV of the edge, that vertical distance falls to about 0.01 eV.", "The gap of these bands, 1.97 eV, is well under HSE06's, 3.30, so their edges may be other states than the real ones, or have other shapes.", "The magnetic cell is twice as large as the crystal's primitive cell. That folds the bands, so the next band can be the same one, brought from another wavevector.", "The remaining notes are on the crystal's structure and ground state.", "The ground state's moments on plutonium are the spins alone, without the orbital moments that spin–orbit coupling brings. The real moments on plutonium, and their order, may be quite different, or they may vanish."], "on_the_method": {"known_error": "We have no test on magnets or on bands as narrow as its electrons' and holes', whose masses depend strongly on the functional, and whose real carriers often hop as small polarons."}}, "run_times": {"this_property": ["r²SCAN single point with band energies, 5 runs (18 atoms, 216 k-points, spin-polarised): from 37 s (bands at 197 k-points) to 51 s (bands at 320 k-points) on 16 vCPUs (AMD EPYC), summing to 3.7 min.", "BoltzTraP2, band interpolation and Boltzmann transport (18 atoms, 24 bands, 511 irreducible k-points): 9 s on 4 vCPUs (AMD EPYC).", "Together these used 60 vCPU-minutes."]}}